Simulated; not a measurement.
{"formula": "Ca8CuAu2", "space_group": "Cm", "property": "relaxed structure and formation energy", "method": {"name": "r²SCAN", "program": "dft", "known_error": "On alloys and other crystals with few anions or none in our tests, it missed measured formation enthalpies by 0.05 eV per atom and volumes by 1.5% on average. Its competing phases and elements may have used any of our builds. Put on one zero, their energies agreed within 0.13 meV per atom in nine of ten, but about one magnetic run in fifty ended in another state."}, "notes": ["A learned potential took the relaxation's first steps, and DFT finished it. No distortion of lower symmetry was looked for, except any that an order of spins or orbitals brings, so the crystal may be unstable against one.", "The values with spin–orbit coupling rest on a further run, with no atom moved. All the others leave it out.", "The hull is built from a list of measured and predicted phases of these elements, in the same method. Most of those were relaxed by a learned potential and then loosely by DFT, which in a few left the potential's cell as it was.", "In our tests the cohesive energies of 22 transition metals missed by 0.4 eV per atom on average, and a compound carries its elements' errors in proportion.", "The states at the Fermi level are averaged over about 0.1 eV.", "A label such as Ca1 counts that element's sites, in the structure's order.", "The formation energy is relative to fcc Ca, fcc Cu and fcc Au.", "Our list of phases has no other structure of this formula, so none was compared."], "values": {"formation_energy_eV_per_atom": -0.299, "energy_above_hull_meV_per_atom": 89, "cohesive_energy_eV_per_atom": 2.79, "band_gap_eV": 0.0, "states_at_fermi_level_per_eV_per_atom": 0.8, "unenhanced_sommerfeld_coefficient_mJ_per_K2_per_mol_of_atoms": 1.88, "density_g_per_cm3": 3.62, "volume_Å3_per_atom": 32.42, "magnetic_order": "none", "formation_energy_with_spin_orbit_eV_per_atom": -0.308, "band_gap_with_spin_orbit_eV": 0.0, "states_at_fermi_level_with_spin_orbit_per_eV_per_atom": 0.77, "dimensions_of_bonding": 3, "is_polar": true, "nearest_neighbours_Å": {"Ca–Au": 2.96, "Ca–Cu": 3.07}, "neighbours": {"Ca1": "2 Au at 3.16 Å, 1 Cu at 3.25 Å and 12 Ca at 3.66 to 4.25 Å", "Ca2": "2 Au at 3.11 Å (103° apart), 1 Cu at 3.43 Å and 6 Ca at 3.79 to 3.96 Å", "Ca3": "1 Cu at 3.10 Å, 2 Au at 3.34 and 3.46 Å and 6 Ca at 3.66 to 3.86 Å", "Ca4": "2 Au at 2.96 and 2.99 Å, 1 Cu at 3.13 Å and 9 Ca at 3.44 to 4.14 Å", "Ca5": "2 Au at 3.00 and 3.03 Å, 1 Cu at 3.07 Å and 8 Ca at 3.48 to 3.89 Å", "Cu": "8 Ca at 3.07 to 3.43 Å", "Au": "8 Ca at 2.96 to 3.46 Å"}, "lowest_mixture_of_other_formulas": [{"formula": "Ca5Au2", "space_group": "C2/c", "share_of_atoms": 0.636, "formation_energy_eV_per_atom": -0.573, "structure_is_from": "the Materials Project"}, {"formula": "Ca2Cu", "space_group": "Pnma", "share_of_atoms": 0.273, "formation_energy_eV_per_atom": -0.084, "structure_is_from": "the Materials Project"}, {"formula": "Ca", "share_of_atoms": 0.091}], "energy_above_that_mixture_meV_per_atom": 89}, "structure": {"cell": {"a": 9.034, "b": 13.147, "c": 6.294, "beta": 107.42}, "sites": [["Ca", "2a", 0, 0, 0], ["Ca", "2a", 0.2778, 0, 0.6196], ["Ca", "4b", 0.1347, 0.2834, 0.8021], ["Ca", "4b", 0.3415, 0.369, 0.396], ["Ca", "4b", 0.4334, 0.1324, 0.1962], ["Cu", "2a", 0.6402, 0, 0.9998], ["Au", "4b", 0.142, 0.1854, 0.3159]], "relaxed_in": "r²SCAN", "before_relaxation": {"source": "a calculated one from the Alexandria database", "space_group": "Cm", "cell": {"a": 9.072, "b": 13.4, "c": 6.234, "beta": 107.94}, "sites": [["Ca", "2a", 0, 0, 0], ["Ca", "2a", 0.2758, 0, 0.6231], ["Ca", "4b", 0.1342, 0.2829, 0.8058], ["Ca", "4b", 0.342, 0.3702, 0.3984], ["Ca", "4b", 0.4319, 0.1309, 0.2001], ["Cu", "2a", 0.6384, 0, 0.9971], ["Au", "4b", 0.141, 0.187, 0.3166]]}}, "notes_on_the_results": {"notes": ["The relaxation ended with a net 0.17 μB in its cell of 11 atoms, which counts as only a trace, so the final run had no spin."]}, "run_times": {"relaxation_and_ground_state": ["The learned potential PET-MAD, first guess at the structure, which DFT may not use (11 atoms): 12 s on 4 vCPUs (Intel Xeon).", "r²SCAN single point, 2 runs (11 atoms): 30 s (96 k-points, light settings) and 87 s (24 k-points, spin-polarised) on 4 vCPUs (Intel Xeon).", "r²SCAN single point, 2 runs (11 atoms): 20 s (96 k-points, spin-polarised, light settings) and 27 s (270 k-points) on 16 vCPUs.", "r²SCAN relaxation, 2 runs (11 atoms, 135 k-points, spin-polarised, 5 steps): 96 s to 2.2 min each on 16 vCPUs (AMD EPYC).", "r²SCAN single point with band energies (11 atoms, 135 k-points, bands at 219 k-points): 42 s on 16 vCPUs (AMD EPYC).", "r²SCAN single point with density of states (11 atoms, 75 k-points, 600-point k-mesh for the density of states): 25 s on 16 vCPUs (Intel Xeon).", "r²SCAN+SOC single point with density of states (11 atoms, 75 k-points, 600-point k-mesh for the density of states): 87 s on 16 vCPUs (AMD EPYC).", "Together these used 2.1 vCPU-hours."]}}